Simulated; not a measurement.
{"formula": "KRaBiTeO6", "space_group": "P4/nmm", "property": "effective masses", "method": {"name": "r²SCAN without spin–orbit coupling or phonons, as the bare bands' conductivity masses, averaged over each edge's carriers at 300 K", "program": "The DFT code and BoltzTraP2 26.3.1", "known_error": "Without spin–orbit coupling, masses in compounds of Tl, Pb, Bi, Po or At can be far off, and in our tests on two lead chalcogenides were about four times the measured ones or more."}, "notes": ["A carrier's mass is the harmonic mean over directions.", "The distance to the next band is the least at one k-point, among the states within 0.1 eV of the edge.", "Spin–orbit coupling on its heavy atoms can change the masses markedly.", "Coordinates of k are in the reciprocal axes of the conventional cell.", "The remaining notes are on the crystal's structure and ground state.", "Nearly all the compounds of Ra from which the hull is built are copies of like elements' compounds, so a missing competing phase is likelier than usual.", "With spin–orbit coupling a gap in r²SCAN is usually too narrow, so it needn't be nearer the real one than the gap without."], "values": {"electron_mass_mₑ": 0.34, "electron_masses_by_direction_mₑ": {"in the ab plane": 0.34, "along c": 0.33}, "electron_density_of_states_mass_mₑ": 0.83, "effective_density_of_conduction_states_at_300_K_per_cm3": 1.9e+19, "conduction_bottom_at": "near k = (0.47, 0, 0.5)", "distance_to_the_next_conduction_band_eV": 0.0, "hole_mass_mₑ": 0.73, "hole_masses_by_direction_mₑ": {"in the ab plane": 0.57, "along c": 1.8}, "hole_density_of_states_mass_mₑ": 2.3, "effective_density_of_valence_states_at_300_K_per_cm3": 8.6e+19, "valence_top_at": "M", "distance_to_the_next_valence_band_eV": 0.0}, "structure": {"origin_choice": 2, "cell": {"a": 6.015, "c": 8.588}, "sites": [["K", "2a", 0.75, 0.25, 0], ["Ra", "2b", 0.75, 0.25, 0.5], ["Bi", "2c", 0.25, 0.25, 0.2295], ["Te", "2c", 0.25, 0.25, 0.7509], ["O", "2c", 0.25, 0.25, 0.5234], ["O", "2c", 0.25, 0.25, 0.9756], ["O", "8j", 0.0216, 0.0216, 0.7462]], "relaxed_in": "r²SCAN", "starting_structure": "a guess, made by putting other elements into another crystal's structure, with its cell estimated from like compounds, by learned potentials and a fit to DFT's volumes"}, "ground_state": {"method": "r²SCAN", "program": "dft", "energy_above_hull_meV_per_atom": 0, "magnetic_order": "none"}, "notes_on_the_results": {"notes": ["Two bands meet at the valence top, to within 5 meV.", "The remaining notes are on the crystal's structure and ground state.", "The crystal's relaxation began in space group P2_1/m with 20 atoms in the primitive cell, and ended within 0.03 Å of the higher symmetry of space group P4/nmm.", "Without spin–orbit coupling, a wide gap in r²SCAN of an oxide of Bi is typically within about 10% of the measured edge of absorption."]}, "run_times": {"this_property": ["r²SCAN single point with band energies, 6 runs (20 atoms, 36 k-points): from 15 s (bands at 63 k-points) to 76 s (bands at 320 k-points) on 16 vCPUs (Intel Xeon), summing to 5.0 min.", "r²SCAN single point with band energies (20 atoms, 36 k-points, bands at 1 k-point): 24 s on 4 vCPUs (Intel Xeon).", "BoltzTraP2, band interpolation and Boltzmann transport (20 atoms, 4 bands, 752 irreducible k-points): 28 s on 4 vCPUs (AMD EPYC).", "Together these used 84 vCPU-minutes."]}}